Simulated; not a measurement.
{"material": "amorphous Hf₇₆Ta₂₄ oxide", "family": "optical oxide films and glasses", "design": {"base": "Hf", "second": "Ta", "second_percent": 24, "third": null, "third_percent": 0, "fourth": null, "fourth_percent": 0}, "nominal_atomic_percent": {"Hf": 24.36, "O": 67.95, "Ta": 7.69}, "method": "One cell of this glass, which learned potentials quenched from the melt and DFT then relaxed. One cell's values scatter about the glass's. Springs kept the hot anions from pairing. So fast a quench leaves more disorder than a real glass has, and the composition may really crystallise or unmix. VASP then calculated the cells in r²SCAN+rVV10 at one k-point, without spin. A cell counts as relaxed if no force is over 0.15 eV/Å. A learned potential proposes how the ions follow a strain or a field, and directions in which it slides are pinned. That can leave one cell's modulus a fifth too high. The moduli are Voigt's averages, an upper bound. Neighbours are counted within 1.32 times the cation's usual distance to its three nearest anions, and their means are over the cations. The mean bond length averages each kind of bond's median. The formation energy is from the elements' crystals and molecules, whose runs had their own cutoff and k-meshes, with no correction. The electrons' responses are plain r²SCAN's. The spectrum is of independent electrons on a finer mesh, with the empty bands raised by HSE06's shift. Tauc's line is fitted where α is 30,000 to 200,000 per cm, and no gap is given where it ends well below the cells' lowest transitions. The index is at 633 nm, from ε∞ in a finite field, with that spectrum's dispersion.", "check_against_measurements": {"summary": "Against measurements on dense films and bulk glasses of oxides and oxynitrides, this method's mean error, and its root-mean-square error in a change, were: density 1% low and 5% (45 cases); Young's modulus 18% low and 21% (29 cases); index 1% high and 3% (34 cases); dielectric constant κ 3% low and 37% (76 cases); Tauc gap 13% low and 23% (31 cases, and 1 with no value). Over amorphous materials of all sorts, they were 1% high and 2% for 50 bond lengths, and 1% high and 13% for 53 coordination numbers. No formation energy or thermal conductivity was compared.", "properties": {"density": {"bar": "met", "least_change_taken_as_resolved": "12%"}, "Young's modulus": {"bar": "missed, with an error in a change of 21% (23% among films), against a bar of 11% and 64% for predicting no change", "least_change_taken_as_resolved": "26%"}, "refractive index": {"bar": "missed, with an error in a change of 4.1% among films, against a bar of 3.5% and 19% for predicting no change", "least_change_taken_as_resolved": "7%"}, "dielectric constant κ": {"bar": "missed, with an error in a change of 37% (45% among films), against a bar of 15% and 90% for predicting no change", "least_change_taken_as_resolved": "57%"}, "Tauc gap": {"bar": "missed, with an error in a change of 23%, against a bar of 9% and 39% for predicting no change", "least_change_taken_as_resolved": "26%"}, "mean bond length": {"bar": "missed, with an error in a change of 2.7% among films, against a bar of 2% and 22% for predicting no change", "least_change_taken_as_resolved": "4%"}, "mean coordination number": {"bar": "missed, with an error in a change of 13% (15% among films), against a bar of 10% and 69% for predicting no change", "least_change_taken_as_resolved": "17%"}}}, "atoms_in_the_cell": {"Hf": 25, "O": 70, "Ta": 8}, "density_g_per_cm3": 9.001, "youngs_modulus_gpa": 135.407, "mean_coordination": 6.303, "mean_bond_length_angstrom": 2.084, "formation_energy_ev_per_atom": -3.551, "bulk_modulus_gpa": 131.801, "shear_modulus_gpa": 50.952, "failures": [], "structure_from_the_learned_potential": {"cubic_cell_side_angstrom": 10.959, "positions_angstrom": {"Hf": [[0.973, 2.586, 6.107], [6.8, 8.53, 8.978], [10.689, 2.311, 2.625], [2.232, 5.009, 3.273], [1.182, 5.85, 6.348], [3.581, 7.685, 4.664], [8.624, 5.721, 8.975], [7.946, 0.134, 10.768], [10.789, 8.238, 8.173], [6.911, 2.318, 8.963], [5.613, 4.309, 3.913], [7.396, 2.056, 5.206], [9.237, 8.285, 0.269], [9.862, 5.282, 1.574], [1.662, 10.832, 7.986], [2.901, 2.532, 0.68], [4.153, 1.639, 6.429], [7.118, 7.557, 3.077], [6.032, 5.195, 10.901], [0.789, 10.89, 0.718], [10.622, 7.691, 4.218], [8.912, 10.525, 3.432], [9.521, 0.938, 7.298], [3.447, 7.264, 8.578], [4.294, 10.668, 9.906]], "O": [[4.242, 1.287, 0.061], [8.759, 1.78, 3.508], [8.339, 0.128, 5.469], [2.983, 6.977, 6.527], [4.64, 9.387, 0.534], [8.681, 1.119, 9.149], [6.253, 6.873, 1.292], [10.674, 6.175, 8.444], [2.735, 7.907, 10.501], [1.295, 9.14, 1.519], [9.786, 4.072, 9.629], [6.793, 6.625, 9.447], [8.538, 5.932, 2.861], [4.633, 5.506, 8.164], [5.931, 0.605, 6.076], [6.279, 0.061, 9.437], [0.485, 4.141, 7.359], [10.479, 9.605, 4.236], [2.454, 0.554, 2.048], [7.716, 3.968, 4.585], [7.021, 9.519, 3.895], [3.699, 0.262, 7.987], [10.297, 5.577, 5.054], [2.891, 3.081, 7.142], [7.403, 9.138, 7.181], [4.509, 6.45, 10.584], [10.554, 10.147, 7.596], [5.07, 2.575, 8.205], [0.417, 4.278, 2.593], [6.385, 4.144, 1.782], [2.012, 10.925, 10.009], [0.438, 1.532, 7.918], [2.085, 3.333, 9.822], [2.787, 6.673, 1.87], [2.199, 5.557, 8.546], [0.839, 2.065, 0.893], [7.441, 9.132, 10.789], [8.591, 7.581, 4.768], [0.112, 8.098, 10.305], [0.695, 5.549, 0.084], [4.027, 5.568, 4.109], [8.892, 7.961, 9.0], [6.226, 2.195, 3.384], [8.881, 6.257, 0.098], [1.619, 6.799, 4.321], [7.189, 4.211, 9.51], [6.509, 6.124, 4.436], [9.999, 2.207, 5.834], [0.126, 7.64, 6.269], [3.96, 1.11, 4.397], [8.18, 5.627, 7.003], [1.076, 1.832, 4.061], [3.307, 3.621, 2.28], [10.463, 0.336, 2.274], [7.72, 0.411, 1.781], [1.839, 8.764, 8.184], [10.854, 7.046, 2.119], [9.127, 3.338, 1.571], [4.811, 8.732, 8.765], [5.014, 8.759, 5.683], [2.621, 9.434, 4.261], [4.458, 3.886, 10.504], [4.9, 7.958, 3.024], [5.393, 3.154, 5.531], [1.734, 4.288, 5.099], [8.696, 8.711, 2.193], [9.849, 10.297, 10.914], [7.783, 2.311, 7.164], [7.068, 2.052, 0.089], [2.106, 0.743, 6.073]], "Ta": [[8.422, 5.665, 5.173], [0.581, 4.535, 9.32], [6.524, 9.82, 5.71], [7.439, 2.408, 1.95], [2.415, 0.319, 3.921], [3.743, 3.998, 8.675], [4.408, 7.665, 1.13], [1.331, 7.441, 0.7]]}}, "structure_relaxed_by_dft": {"cubic_cell_side_angstrom": 10.905, "positions_angstrom": {"Hf": [[1.014, 2.588, 6.069], [6.78, 8.521, 8.975], [10.631, 2.33, 2.706], [2.217, 5.018, 3.279], [1.003, 5.853, 6.287], [3.51, 7.641, 4.673], [8.595, 5.71, 8.922], [7.935, 0.114, 10.704], [10.691, 8.217, 8.065], [6.902, 2.308, 8.904], [5.443, 4.214, 3.77], [7.275, 2.033, 5.164], [9.257, 8.214, 0.33], [9.851, 5.224, 1.457], [1.638, 10.777, 7.943], [2.966, 2.517, 0.762], [4.135, 1.599, 6.415], [7.012, 7.567, 3.095], [6.048, 5.215, 10.834], [0.804, 10.886, 0.745], [10.345, 7.541, 4.031], [8.867, 10.465, 3.436], [9.478, 0.97, 7.216], [3.43, 7.225, 8.501], [4.256, 10.588, 9.851]], "O": [[4.254, 1.297, 0.026], [8.679, 1.765, 3.504], [8.29, 0.124, 5.455], [2.835, 6.915, 6.489], [4.697, 9.373, 0.545], [8.654, 1.109, 9.08], [6.224, 6.849, 1.304], [10.668, 6.132, 8.337], [2.787, 7.973, 10.419], [1.381, 9.139, 1.492], [9.763, 4.118, 9.734], [6.753, 6.595, 9.364], [8.734, 6.006, 2.948], [4.627, 5.482, 8.061], [5.91, 0.559, 6.146], [6.264, 10.904, 9.391], [0.494, 4.102, 7.354], [10.378, 9.46, 4.208], [2.544, 0.624, 2.014], [7.609, 3.903, 4.484], [6.932, 9.534, 3.868], [3.67, 0.226, 7.941], [10.161, 5.509, 5.069], [2.886, 3.056, 7.126], [7.431, 9.098, 7.192], [4.499, 6.437, 10.517], [10.479, 10.129, 7.546], [5.06, 2.538, 8.165], [0.429, 4.305, 2.575], [6.396, 4.142, 1.762], [1.996, 10.875, 9.962], [0.438, 1.544, 7.873], [2.106, 3.258, 9.825], [2.769, 6.626, 1.83], [2.252, 5.515, 8.692], [0.866, 2.097, 0.97], [7.459, 9.059, 10.797], [8.346, 7.544, 4.839], [0.134, 8.062, 10.197], [0.713, 5.539, 0.094], [3.957, 5.594, 4.154], [8.859, 7.893, 8.986], [6.129, 2.126, 3.302], [8.714, 6.228, 0.125], [1.478, 6.775, 4.212], [7.191, 4.187, 9.46], [6.43, 6.003, 4.261], [10.011, 2.184, 5.705], [10.875, 7.621, 6.169], [4.026, 0.991, 4.4], [8.071, 5.528, 6.982], [1.204, 1.908, 4.013], [3.49, 3.64, 2.385], [10.49, 0.353, 2.368], [7.751, 0.394, 1.76], [1.805, 8.714, 8.108], [10.7, 7.146, 1.881], [9.094, 3.327, 1.592], [4.796, 8.687, 8.708], [5.006, 8.634, 5.688], [2.576, 9.379, 4.245], [4.479, 3.885, 10.48], [4.843, 7.94, 3.024], [5.332, 3.09, 5.457], [1.69, 4.303, 5.088], [8.656, 8.646, 2.27], [9.845, 10.25, 0.016], [7.772, 2.338, 7.091], [7.051, 2.024, 0.073], [2.1, 0.733, 6.021]], "Ta": [[8.265, 5.587, 5.139], [0.627, 4.463, 9.289], [6.511, 9.734, 5.724], [7.406, 2.381, 1.937], [2.439, 0.315, 3.892], [3.75, 3.984, 8.653], [4.394, 7.65, 1.12], [1.367, 7.448, 0.632]]}}, "run_times": ["melt and quench on the learned potential PET-MAD-S 1.6 (with VASP's single points, to correct its pressure), 6 runs (100 to 103 atoms): 6,326 to 9,209 s each on 4 vCPUs (AMD EPYC, Intel Xeon).", "r²SCAN+rVV10 relaxation in VASP, 6 runs (100 to 103 atoms): 501 to 1,853 s each on 16 vCPUs (AMD EPYC, Intel Xeon).", "r²SCAN response to a field in VASP, 4 runs (100 to 103 atoms): 961 to 1,873 s each on 16 vCPUs (AMD EPYC, Intel Xeon).", "r²SCAN+rVV10 force constants in VASP, 4 runs (100 to 103 atoms): 586 to 810 s each on 16 vCPUs (AMD EPYC, Intel Xeon).", "r²SCAN+rVV10 elastic constants in VASP, with no result: 1,499 s on 16 vCPUs (AMD EPYC).", "HSE06 levels in VASP, 4 runs (100 to 103 atoms): 308 to 365 s each on 16 vCPUs (AMD EPYC, Intel Xeon).", "r²SCAN optical spectrum in VASP, 4 runs (100 to 103 atoms): 833 to 1,070 s each on 16 vCPUs (AMD EPYC).", "r²SCAN+rVV10 elastic constants in VASP, 5 runs (103 atoms): 929 to 1,603 s each on 16 vCPUs (AMD EPYC, Intel Xeon)."]}